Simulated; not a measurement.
{"formula": "Ba2SnSe2S2", "space_group": "P2_1/m", "property": "Mössbauer parameters", "of": {"nucleus": "119Sn"}, "method": {"name": "r²SCAN+rVV10", "program": "dft", "known_error": "In our tests its isomer shifts missed 27 measured ones by 0.12 mm/s on average, and its splittings were typically a quarter off, and too large for tin(II)."}, "notes": ["The parameters are for atoms at rest. Velocities are for the γ ray of 23.87 keV. The splitting has the sign of eQVzz, for the excited level's tabulated quadrupole moment Q of −132 mb (Stone, IAEA, INDC(NDS)-0833, 2021).", "The isomer shift is against CaSnO₃ or SnO₂, from the density at the nucleus by a straight line that is fitted to the measured shifts of 27 sites. How well it ranks similar crystals hasn't been tested.", "Spin–orbit coupling is left out, which can move the gradients at and beside Sn. In our tests it moved some heavy elements' by next to nothing, and Bi's in Bi₂Se₃ by over half.", "The remaining notes are on the crystal's structure and ground state.", "The gap in r²SCAN+rVV10 is typically 20 to 30% too narrow, by our tests."], "structure": {"cell": {"a": 7.283, "b": 6.977, "c": 8.894, "beta": 108.18}, "sites": [["Ba", "2e", 0.2187, 0.25, 0.0555], ["Ba", "2e", 0.2428, 0.25, 0.5591], ["Sn", "2e", 0.7717, 0.25, 0.197], ["Se", "2e", 0.587, 0.25, 0.3917], ["Se", "2e", 0.5947, 0.25, 0.906], ["S", "4f", 0.0025, 0.0096, 0.7434]], "relaxed_in": "r²SCAN+rVV10", "starting_structure": "a guess, made by putting other elements into another crystal's structure, and relaxing or resizing it with learned potentials"}, "values": {"sites": {"Sn": {"isomer_shift_mm_per_s": 1.34, "quadrupole_splitting_mm_per_s": 0.17, "Vzz_1e21_V_per_m2": -1.98, "asymmetry": 0.38, "Vzz_axis": "at 49° to its shortest bond (to S)"}}}, "ground_state": {"method": "r²SCAN+rVV10", "program": "dft", "energy_above_hull_meV_per_atom": 0, "magnetic_order": "none"}, "notes_on_the_results": {"notes": ["By Löwdin's projections, Sn's valence shell holds 1.14 s and 2.10 p electrons, of which the p orbital along the axis of Vzz holds 0.71 electrons, and the two across it 0.70 each on average. These counts move charge from anions to cations, so they compare only between sites with like neighbours, and to about 0.03 electron. In our tests an imbalance of under 0.2 electron followed the gradient poorly. In a few test crystals an s electron was worth about +3.6 mm/s of shift, and a p electron −0.4."]}, "run_times": {"this_property": ["r²SCAN+rVV10 single point with electric field gradients (14 atoms, 96 k-points): 11 s on 16 vCPUs (AMD EPYC).", "r²SCAN+rVV10 single point (14 atoms, 96 k-points): 16 s on 16 vCPUs (AMD EPYC).", "Together these used 7.2 vCPU-minutes."]}}